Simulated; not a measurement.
{"formula": "Zn3WN4", "space_group": "Pmn2_1", "property": "point defect", "of": {"defect": "Ce on Zn's site", "site": ["Zn", "2a", 0, 0.1676, 0]}, "method": {"name": "HSE06 supercell at one k-point, with the atoms held where r²SCAN left them after a search in PBEsol, and corrected for its size", "program": "VASP 6.6.1, with our DFT code for the band gap and the permittivities, and pydefect 0.10.1 for the correction", "known_error": "Levels of a 4f shell weren't checked against measurement, but in r²SCAN Eu's lay 1.1 and 2.9 eV nearer the valence band, in two crystals, than an empirical model of spectra puts them."}, "notes": ["Where Ce has a partly filled d or f shell, its levels are less sure, since its structures and spins come from semilocal functionals, and a hybrid too can misplace such a shell. Spin–orbit coupling is left out, though it is strong in the f shell of Ce.", "Each charge's spin was chosen at a k-point that splits degenerate levels, and in PBEsol unless another came close there, so a higher one may be the true one. Only the nearest neighbours are listed, so longer bonds may be left out.", "The remaining notes are on the crystal's structure and ground state.", "The gap in r²SCAN is typically 20 to 30% too narrow, by our tests."], "caution": "Some of these results are doubtful; see the notes after them.", "structure": {"cell": {"a": 6.514, "b": 5.634, "c": 5.309}, "sites": [["Zn", "2a", 0, 0.1676, 0], ["Zn", "4b", 0.2487, 0.3324, 0.4993], ["W", "2a", 0, 0.83, 0.5], ["N", "2a", 0, 0.1433, 0.6163], ["N", "2a", 0, 0.8292, 0.1498], ["N", "4b", 0.2366, 0.6735, 0.6159]], "relaxed_in": "r²SCAN", "starting_structure": "a calculated one from the Materials Project"}, "values": {"host_band_gap_eV": 3.84, "stable_charges": [2, 1, 0, -1], "transition_levels": [{"charges": "+2/+1", "above_valence_band_eV": 1.06, "below_conduction_band_eV": 2.79}, {"charges": "+1/0", "above_valence_band_eV": 3.37, "below_conduction_band_eV": 0.47}, {"charges": "0/-1", "above_valence_band_eV": 3.73, "below_conduction_band_eV": 0.12}]}, "ground_state": {"method": "r²SCAN", "program": "our DFT code", "energy_above_hull_meV_per_atom": 0, "magnetic_order": "none"}, "notes_on_the_results": {"notes": ["Charges from +2 to −4 were calculated, in a supercell of 64 atoms whose images lie 10.1 Å apart. There, at one mean-value k-point, away from Γ, VASP relaxed 33 defect structures with PBEsol, and then, with r²SCAN, the best at each charge that the defect held. A relaxation stops, often at its first step in the second functional, once it is predicted to gain under 4 meV more in the first or 8 meV in the second, and that gain is counted. One that runs out of steps may have up to 50 meV left. The size correction (after Kumagai and Oba) uses a static permittivity of 11.4 to 13.6 by axis. Of two sites it is on the one that is lowest at a charge of +2, by 0.07 eV in PBEsol. Its other charges were started only there, and on another site its levels may differ.", "VASP then ran HSE06 on five of the defect's structures and on the perfect cell, with the atoms held. Those are the states that were stable in r²SCAN or might become so, with any other spin that lay lowest in PBEsol but that neither of the two could hold, and the hybrid hasn't tested any other charge. The valence-band top is the perfect cell's highest level, moved by r²SCAN's step from its k-point to the true top, and the gap of 3.8 eV is HSE06's by our DFT code. These values leave out spin–orbit coupling, which hardly changes the ground state's gap.", "As the Fermi level rises through the gap, the defect's charge goes from +2 to +1, then 0, then −1. (+2/+1) lies 1.06 eV above the valence-band top and 2.79 eV below the conduction-band bottom. (+1/0) lies 3.37 eV above the valence-band top and 0.47 eV below the conduction-band bottom. (0/−1) lies 3.73 eV above the valence-band top and 0.12 eV below the conduction-band bottom.", "Counting from the valence-band top, the study from r²SCAN's energies, in the same gap, has (+2/+1) at 1.53 eV; (+1/0) at 3.02 eV; (0/−1) at 3.54 eV.", "At a charge of +2, it has 4 N at 2.20 to 2.27 Å, where Zn had 4 N at 2.03 to 2.07 Å. At a charge of +1, with one unpaired electron and 91% of the atoms' spin on one Ce, it has 4 N at 2.29 to 2.34 Å, where Zn had 4 N at 2.03 to 2.07 Å. At a charge of 0, with two unpaired electrons and 81% of the atoms' spin on one Ce and one W, it has 4 N at 2.28 to 2.40 Å, where Zn had 4 N at 2.03 to 2.07 Å. At a charge of −1, with three unpaired electrons and 59% of the atoms' spin on one Ce and one W, it has 4 N at 2.30 to 2.42 Å, where Zn had 4 N at 2.03 to 2.07 Å.", "At a charge of −1, HSE06 leaves a force of 1.0 eV/Å, net of any in the perfect cell, on an atom, so that state might gain up to some tenths of an eV by relaxing.", "HSE06 often makes so wide a gap too narrow, by a few tenths of an eV or, in the widest, by over 2 eV, so levels may lie further from one edge or both than is given, and one just inside the true gap may be missed."]}, "run_times": {"this_property": ["Our DFT code, r²SCAN single point (16 atoms, 48 k-points): 11 s on 4 vCPUs (AMD EPYC).", "Our DFT code, HSE06 single point with band energies (16 atoms, 54 k-points, bands at 6 k-points): 1.8 min on 16 vCPUs (AMD EPYC).", "Our DFT code, r²SCAN single point with band energies (16 atoms, 108 k-points, bands at 4 k-points): 21 s on 4 vCPUs (AMD EPYC).", "Our DFT code, r²SCAN DFPT Γ-point phonons, permittivity and Born charges with their ground state (16 atoms, 48 k-points, further k-points of its own for the field's response): 45 s on 16 vCPUs (AMD EPYC).", "pydefect, finite-size charge corrections, 38 runs: 1 to 3 s each on 4 vCPUs, summing to 95 s.", "Its runs, timed or not, include those on the perfect crystal, and the semilocal search for the defect's structures."]}}